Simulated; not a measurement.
{"series": "Permittivity and gap: perovskite SrTiO₃ with n times 2 Sc for Ti and 1 O vacancy, in the lowest arrangement found, stress-free", "what_changes": "the share", "about": "These values are gathered from the members' own records, and the series may have further members that aren't given here. A pair of members is compared in the methods that have both. The methods disagree on it if two put it in opposite orders, each by more than any stated margin, and it's otherwise too close to tell if one is within that margin. Signs are counted likewise. A percentage is null where the mean size is within the margin. Agreement between methods doesn't show that they're right.", "quantities": [{"quantity": "1000 over the mean static permittivity"}, {"quantity": "the permittivity between fields of ±1 MV/cm along the most polarisable axis", "methods_and_checks": [{"for": ["n = 0"], "about": "DFT in VASP at 0 K, in small ordered cells, from structures that the learned potential PET-MAD proposed. Each functional has its own relaxations. Of the checks against measurements that bear on such cells, r²SCAN+rVV10 passed none and missed 1, as the members' records say."}, {"for": ["n = 1 in 8 formula units, Sr₈Ti₆Sc₂O₂₃", "n = 1 in 4 formula units, Sr₄Ti₂Sc₂O₁₁"], "about": "DFT in VASP at 0 K, in small ordered cells, from structures that the learned potential PET-MAD proposed. Each functional has its own relaxations. Of the checks against measurements that bear on such cells, r²SCAN+rVV10 passed none and missed 1, as the members' records say. A doped cell is one arrangement in one shape of cell, either of which can decide the sign of a change."}], "members": [{"member": "n = 0", "note": "The field switches it in r²SCAN+rVV10 and PBEsol. Its own record lists a doubt.", "r²SCAN+rVV10": 239.0, "PBEsol": 267.0}, {"member": "n = 1 in 8 formula units, Sr₈Ti₆Sc₂O₂₃", "note": "The field switches it in r²SCAN+rVV10 and PBEsol. Its own record lists a doubt.", "r²SCAN+rVV10": 153.0, "PBEsol": 160.0}, {"member": "n = 1 in 4 formula units, Sr₄Ti₂Sc₂O₁₁", "note": "As the cell repeats, its added Sc atoms form endless rows of sites under 4 Å apart. Its own record lists a doubt.", "r²SCAN+rVV10": 28.7, "PBEsol": 32.9}], "agreement": {"margin": 5.8, "all methods": {"on_each_member's_sign": {"agree": 3, "disagree": 0}, "on_each_pair's_order": {"agree": 3, "disagree": 0}}, "PBEsol against r²SCAN+rVV10": {"on_each_member's_sign": {"agree": 3, "disagree": 0}, "on_each_pair's_order": {"agree": 3, "disagree": 0}, "mean_difference": 13.1, "mean_absolute_difference_as_percent_of_the_mean_size": 9.3, "mean_absolute_difference_in_changes_between_members_as_percent_of_their_mean_size": 11.3}}}, {"quantity": "the gap, in eV", "methods_and_checks": [{"for": ["n = 0"], "about": "DFT in VASP at 0 K, in small ordered cells, from structures that the learned potential PET-MAD proposed. Each functional has its own relaxations, but for the hybrids and any G₀W₀, which are on the r²SCAN+rVV10 structures. Of the checks against measurements that bear on such cells, HSE06 passed 1 and missed none, as the members' records say."}, {"for": ["n = 1 in 8 formula units, Sr₈Ti₆Sc₂O₂₃", "n = 1 in 4 formula units, Sr₄Ti₂Sc₂O₁₁"], "about": "DFT in VASP at 0 K, in small ordered cells, from structures that the learned potential PET-MAD proposed. Each functional has its own relaxations, but for the hybrids and any G₀W₀, which are on the r²SCAN+rVV10 structures. Of the checks against measurements that bear on such cells, HSE06 passed 1 and missed none, as the members' records say. A doped cell is one arrangement in one shape of cell, either of which can decide the sign of a change."}], "members": [{"member": "n = 0", "note": "Its own record lists a doubt.", "r²SCAN+rVV10": 2.38, "PBEsol": 2.12, "HSE06": 3.49, "dielectric-dependent hybrid": 3.42}, {"member": "n = 1 in 8 formula units, Sr₈Ti₆Sc₂O₂₃", "note": "Its own record lists a doubt.", "r²SCAN+rVV10": 2.85, "PBEsol": 2.47, "HSE06": 4.03, "dielectric-dependent hybrid": 4.17}, {"member": "n = 1 in 4 formula units, Sr₄Ti₂Sc₂O₁₁", "note": "As the cell repeats, its added Sc atoms form endless rows of sites under 4 Å apart. Its own record lists a doubt.", "r²SCAN+rVV10": 3.42, "PBEsol": 2.97, "HSE06": 4.62, "dielectric-dependent hybrid": 5.02}], "agreement": {"margin": 0.02, "all methods": {"on_each_member's_sign": {"agree": 3, "disagree": 0}, "on_each_pair's_order": {"agree": 3, "disagree": 0}}, "PBEsol against r²SCAN+rVV10": {"on_each_member's_sign": {"agree": 3, "disagree": 0}, "on_each_pair's_order": {"agree": 3, "disagree": 0}, "mean_difference": -0.363, "mean_absolute_difference_as_percent_of_the_mean_size": 12.6, "mean_absolute_difference_in_changes_between_members_as_percent_of_their_mean_size": 18.3}, "HSE06 against r²SCAN+rVV10": {"on_each_member's_sign": {"agree": 3, "disagree": 0}, "on_each_pair's_order": {"agree": 3, "disagree": 0}, "mean_difference": 1.16, "mean_absolute_difference_as_percent_of_the_mean_size": 40.3, "mean_absolute_difference_in_changes_between_members_as_percent_of_their_mean_size": 8.7}, "dielectric-dependent hybrid against r²SCAN+rVV10": {"on_each_member's_sign": {"agree": 3, "disagree": 0}, "on_each_pair's_order": {"agree": 3, "disagree": 0}, "mean_difference": 1.32, "mean_absolute_difference_as_percent_of_the_mean_size": 45.8, "mean_absolute_difference_in_changes_between_members_as_percent_of_their_mean_size": 53.8}}}]}